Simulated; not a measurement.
{"formula": "Pb2HgNpO6", "space_group": "R3", "property": "Bader charges", "method": {"name": "r²SCAN, with Bader's analysis of the density", "program": "our DFT code", "known_error": "In our tests on over 100 crystals, our DFT code's and VASP's mean charges of an element differed by 0.01 e in the median, and by about 0.3 e at most, in perchlorates, where our DFT code's match a calculation with all the electrons."}, "notes": ["A Bader charge is not an oxidation state: in a salt it's usually smaller, and in an alloy it also counts how the atoms share the space.", "Our own script averages the atoms' charges, and gives any maximum of the density on a bond between two like atoms of a non-metal or metalloid to those atoms.", "The values leave out spin–orbit coupling.", "The remaining notes are on the crystal's structure and ground state.", "A partly filled 5f shell has several states in r²SCAN, and a calculation can end in one that is up to 0.1 eV per atom above the lowest, with another gap and another ranking of the magnetic orders.", "The ground state's moments on neptunium are the spins alone, without the orbital moments that spin–orbit coupling brings. The real moments on neptunium, and their order, may be quite different, or they may vanish.", "r²SCAN puts the filled 5f levels of neptunium too high and the empty ones too low, so the real gap may be much wider than r²SCAN's, as it was by 1.5 to 2 eV in our tests of three dioxides.", "With spin–orbit coupling a gap in r²SCAN is usually too narrow, so it needn't be nearer the real one than the gap without.", "r²SCAN can choose the wrong magnetic order, or give one to a crystal that really has none."], "values": {"mean_charges_e": {"Pb": 1.43, "Hg": 1.11, "Np": 2.74, "O": -1.12}, "mean_basin_volumes_Å3": {"Pb": 21.7, "Hg": 18.0, "Np": 14.0, "O": 13.7}}, "structure": {"cell": {"a": 6.082, "c": 14.751}, "sites": [["Pb", "3a", 0, 0, 0], ["Pb", "3a", 0, 0, 0.4915], ["Hg", "3a", 0, 0, 0.2293], ["Np", "3a", 0, 0, 0.7178], ["O", "9b", 0.0101, 0.4184, 0.4553], ["O", "9b", 0.0965, 0.7171, 0.2959]], "relaxed_in": "r²SCAN", "starting_structure": "a calculated one from the Alexandria database"}, "ground_state": {"method": "r²SCAN", "program": "our DFT code", "energy_above_hull_meV_per_atom": 65, "magnetic_order": "antiferromagnetic"}, "run_times": {"this_property": ["Our DFT code, r²SCAN single point with Bader charges (20 atoms, 108 k-points, spin-polarised): 53 s on 16 vCPUs (Intel Xeon)."]}}